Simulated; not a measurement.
{"formula": "YbAl2Ge2", "space_group": "P-3m1", "property": "surface energy and work function", "of": {"face": "(1 0 -1 0)", "termination": "half a plane of Yb, with AlGe at 1.21 Å beneath it as cut"}, "method": {"name": "r²SCAN on a slab", "program": "dft", "known_error": "In our r²SCAN tests, work functions were 0.2 eV too low on average and up to 0.7 (37 faces of 16 crystals), and five elements' mean surface energies within 21% of measurement; compounds' are untested."}, "notes": ["The surface stress is rough: in our test on one face of a metal, it went from 0.8 to 1.9 N/m with the mesh and the thickness.", "The cut leaves half of one plane on each side, and a face that ends in a whole plane can have very different values.", "The cut breaks 10.4 Yb–Al (3.49 Å), 10.4 Yb–Ge (2.98 Å) and 7.0 Al–Ge (2.53 Å) bonds per nm², besides 3.5 Al–Al (3.04 Å) contacts, for the two new faces together.", "The slab is bare and stoichiometric. A learned potential (PET-OMat) chose its cut and starting positions, from which r²SCAN relaxed it. A reconstruction may have been missed, and no other thickness was tried.", "The values leave out spin–orbit coupling.", "The remaining notes are on the crystal's structure and ground state.", "r²SCAN binds trivalent Yb too weakly, by about 0.6 eV for each Yb atom beyond its usual error, and divalent YbCl₂ by 0.4, in our tests against measurement. It also puts Yb's filled 4f levels too high, which narrows the gap of a compound of divalent Yb or closes it."], "caution": "The crystal's structure or ground state is in some doubt; see the notes after the results.", "structure": {"cell": {"a": 4.179, "c": 6.878}, "sites": [["Yb", "1a", 0, 0, 0], ["Al", "2d", "1/3", "2/3", 0.3661], ["Ge", "2d", "1/3", "2/3", 0.7446]], "relaxed_in": "r²SCAN", "starting_structure": "a measured one from the Crystallography Open Database", "slab": {"atoms": 40, "thickness_A": 14.5, "surface_cell": {"a": 8.05, "b": 8.05, "gamma": 62.6}}}, "values": {"surface_energy_J_per_m2": 1.12, "work_function_eV": 2.85, "tensile_surface_stress_averaged_over_directions_N_per_m": -0.1, "outer_atoms_move_out_from_slab_middle_A": {"Yb": -0.27}}, "ground_state": {"method": "r²SCAN", "program": "dft", "energy_above_hull_meV_per_atom": 0, "magnetic_order": "none"}, "notes_on_the_results": {"notes": ["Another cut of this face gives 1.14 J/m², as the mean of its two sides.", "The remaining notes are on the crystal's structure and ground state.", "Spin–orbit coupling takes the ground state's density of states at the Fermi level from 0.36 to 1.95 per eV per atom. So large a change may come from a sharp peak, and is then unreliable."]}, "run_times": {"this_property": ["The learned potential PET-OMat, first guess at the structure, which DFT may not use (5 atoms): 8 s on 4 vCPUs (Intel Xeon).", "The learned potential PET-OMat, screening and relaxations of candidate slabs, 3 runs (at most 112 atoms): from 28 s (1 face) to 3.7 min (12 faces) on 16 vCPUs (AMD EPYC), summing to 4.8 min.", "r²SCAN relaxation in a fixed cell, 4 runs (cell with vacuum): from 6 s (10 atoms, 81 k-points, 4 steps) to 44 s (40 atoms, 25 k-points, 6 steps) on 16 vCPUs (AMD EPYC), summing to 2.2 min.", "r²SCAN single point, 4 runs: from 24 s (10 atoms, 882 k-points) to 45 s (30 atoms, 78 k-points, cell with vacuum) on 16 vCPUs, summing to 2.0 min.", "r²SCAN single point, 4 runs: from 11 s (10 atoms, 169 k-points, cell with vacuum) to 37 s (5 atoms, 1,872 k-points) on 4 vCPUs (AMD EPYC), summing to 84 s.", "Together these used 2.5 vCPU-hours.", "These runs were for 4 cuts of its faces together."]}}